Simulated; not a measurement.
{"formula": "CsNiIrBr6", "space_group": "P312", "property": "electric field gradients and quadrupole couplings", "method": {"name": "r²SCAN+U+rVV10 (U = 2.4 eV on Ni)", "program": "our DFT code", "known_error": "These runs use our DFT code's usual PAW data, as the ground state did."}, "notes": ["The gradients are for atoms at rest. Vzz is the tensor's principal value of largest size. A coupling is the size of eQVzz/h, for the isotope's tabulated quadrupole moment Q (Stone, IAEA, INDC(NDS)-0833, 2021).", "Spin–orbit coupling is left out, which can move the gradients at and beside Ir. In our tests it moved some heavy elements' by next to nothing, and Bi's in Bi₂Se₃ by over half.", "The gradients are those of the magnetic state, whose order, uneven filling of the orbitals or slight distortion can give a site a gradient or an asymmetry that the structure's symmetry forbids. Where it makes a site's atoms differ, the largest is given. An NQR line leaves out the hyperfine field of that order, which would split it.", "The remaining notes are on the crystal's structure and ground state.", "In our tests on five chlorides and bromides, the gap in r²SCAN with a U was up to 1.5 eV too narrow.", "With spin–orbit coupling a gap in r²SCAN+U+rVV10 is usually too narrow, so it needn't be nearer the real one than the gap without.", "r²SCAN+U+rVV10 can choose the wrong magnetic order, or give one to a crystal that really has none."], "caution": "Some of these results are doubtful; see the notes after them.", "values": {"sites": {"Cs": {"Vzz_1e21_V_per_m2": -8.45, "asymmetry": 0.0, "isotope": "133Cs", "quadrupole_coupling_size_MHz": 0.701, "highest_NQR_line_MHz": 0.15}, "Ni": {"Vzz_1e21_V_per_m2": 0.62, "asymmetry": 0.0, "isotope": "61Ni", "quadrupole_coupling_size_MHz": 2.41, "highest_NQR_line_MHz": 1.2}, "Ir": {"Vzz_1e21_V_per_m2": 2.11, "asymmetry": 0.0, "Vzz_axis": "along c", "isotope": "191Ir", "quadrupole_coupling_size_MHz": 41.6, "highest_NQR_line_MHz": 20.8}, "Br": {"Vzz_1e21_V_per_m2": 34.1, "asymmetry": 0.88, "isotope": "79Br", "quadrupole_coupling_size_MHz": 255, "highest_NQR_line_MHz": 143}}}, "structure": {"cell": {"a": 6.481, "c": 8.209}, "sites": [["Cs", "1a", 0, 0, 0], ["Ni", "1d", "1/3", "2/3", 0.5], ["Ir", "1f", "2/3", "1/3", 0.5], ["Br", "6l", 0.3622, 0.0071, 0.3271]], "relaxed_in": "r²SCAN+U+rVV10 (U = 2.4 eV on Ni)", "starting_structure": "a calculated one from the Alexandria database"}, "ground_state": {"method": "r²SCAN+U+rVV10", "program": "our DFT code", "energy_above_hull_meV_per_atom": 63, "magnetic_order": "ferromagnetic", "kind_of_order_is_decided_in_this_method": false}, "notes_on_the_results": {"notes": ["By Löwdin's projections in our DFT code, Ir's d orbitals hold 7.80 electrons, and dxy + dx²−y² − (dxz + dyz)/2 − dz² is +0.02, with z along the axis of Vzz. These counts move charge from anions to cations, so they compare only between sites with like neighbours, and to about 0.03 electron. A positive imbalance makes Vzz more positive, but uneven p orbitals, which aren't counted, often outweigh it.", "The gradient at Ir is less sure than the known error says.", "The gradient at Ni is less sure than the known error says. In our repeats of gradients over 0.3 × 10²¹ V/m² that passed our other checks, our DFT code's and VASP's sizes differed by over a quarter at 17 of 48 sites of Ni, against 4% of the sites of most other elements.", "Where the asymmetry is near 1, Vzz's sign and axis say little.", "The remaining notes are on the crystal's structure and ground state.", "The magnetic order is undecided, since the lowest states are too close to rank with confidence."]}, "run_times": {"this_property": ["Our DFT code, r²SCAN+U+rVV10 single point with electric field gradients (9 atoms, 150 k-points, spin-polarised): 2.6 min on 4 vCPUs (Intel Xeon).", "Our DFT code, r²SCAN+U+rVV10 single point (9 atoms, 150 k-points, spin-polarised): 98 s on 4 vCPUs (Intel Xeon).", "Together these used 17 vCPU-minutes."]}}